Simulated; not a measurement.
{"formula": "BaLa2O4", "space_group": "Pnma", "property": "point defect", "of": {"defect": "Yb on La's site", "site_is_one_of": [["La", "4c", 0.0733, 0.25, 0.8851], ["La", "4c", 0.0844, 0.25, 0.3886]]}, "method": {"name": "r²SCAN supercell at one k-point, searched from several starting structures in PBEsol, corrected for its size, and set against HSE06's band edges", "program": "VASP 6.6.1, with our DFT code for the band edges and the permittivity, and pydefect 0.10.1 for the correction", "known_error": "Levels of a 4f shell weren't checked against measurement, but in r²SCAN Eu's lay 1.1 and 2.9 eV nearer the valence band, in two crystals, than an empirical model of spectra puts them; formation energies were 0.5 eV off for Schottky and Frenkel pairs, nearly all in halides, and a like calculation of neutral oxygen vacancies was 0.8 eV off."}, "notes": ["Charges from +1 to −1 were calculated, in a supercell of 84 atoms whose images lie 10.7 Å apart. There, at one mean-value k-point, away from Γ, VASP relaxed seven defect structures with PBEsol, and then, with r²SCAN, the best at each charge that the defect held. A relaxation stops, often at its first step in the second functional, once it is predicted to gain under 4 meV more in the first or 8 meV in the second, and that gain is counted. One that runs out of steps may have up to 50 meV left. The size correction (after Kumagai and Oba) uses a static permittivity of 24 to 32 by axis.", "Only the nearest neighbours are listed, so longer bonds may be left out.", "The remaining notes are on the crystal's structure and ground state.", "The gap in r²SCAN is typically 20 to 30% too narrow, by our tests."], "caution": "Some of these results are doubtful; see the notes after them.", "structure": {"cell": {"a": 10.715, "b": 3.703, "c": 12.652}, "sites": [["Ba", "4c", 0.2508, 0.25, 0.1456], ["La", "4c", 0.0733, 0.25, 0.8851], ["La", "4c", 0.0844, 0.25, 0.3886], ["O", "4c", 0.0684, 0.25, 0.5778], ["O", "4c", 0.2852, 0.25, 0.8219], ["O", "4c", 0.3726, 0.25, 0.5164], ["O", "4c", 0.4915, 0.25, 0.2837]], "relaxed_in": "r²SCAN", "starting_structure": "a calculated one from the Materials Project"}, "values": {"stable_charges": null, "transition_levels": null, "formation_energy_with_fermi_level_at_valence_band_top_eV": null, "formation_energy_with_fermi_level_in_mid_gap_eV": null}, "ground_state": {"method": "r²SCAN", "program": "our DFT code", "energy_above_hull_meV_per_atom": 0, "magnetic_order": "none"}, "notes_on_the_results": {"notes": ["The band edges are HSE06's, by our DFT code, 4.5 eV apart. Aligned by the mean electrostatic potential, HSE06's valence-band top lies 0.72 eV below r²SCAN's, and its conduction-band bottom 0.25 eV above r²SCAN's, whose gap is 3.58 eV with the supercell's settings. Unless it is said below, a deep level stays put while those edges move, so its depth changes by that edge's shift.", "The defect's levels aren't settled, since at a charge of +1 and 0 a run didn't finish or didn't settle.", "The study goes on without counting those runs of the defect, so none of the numbers below is settled. That leaves no calculated state at a charge of +1 and 0, though one there may be stable. It may lie far lower, so any formation energy below may be far too high, and any charge beyond those that were calculated is a guess. As the Fermi level rises through the gap, the defect's charge goes from 0 to −1. (0/−1) isn't settled: at a charge of 0, a state that holds its hole may be missing. It isn't known whether the defect can turn positive.", "At a charge of −1, it has 6 O at 2.33 to 2.49 Å, where La had 6 O at 2.40 to 2.51 Å.", "Formation energy, not settled: 1.73 eV with the Fermi level in mid-gap (3.94 eV or less at the valence-band top and −0.54 eV at the conduction-band bottom), under the conditions of growth that favour the defect most, with chemical potentials, counted from the elements at 0 K, of −2.32 eV for Yb and −2.80 eV for La, in equilibrium with solid BaYb₂O₄ from the Materials Project. Where the energy is below zero, the defect would form until it had moved the Fermi level.", "At a charge of +1 and 0 at least one starting structure didn't settle, or rearranged the whole cell, and is left out. It didn't settle on every site, so a lower one may have been missed. Where Yb has a partly filled d or f shell, its levels are less sure, since r²SCAN misplaces such a shell. Spin–orbit coupling is left out, though it is strong in the f shell of Yb. Much of the conduction-band bottom lies on La, whose 4f levels r²SCAN misplaces, so the defect's levels are less sure than usual. Not every starting structure settled in the search for a distortion that traps a hole at a charge of −1, so a lower state at a charge of 0 may have been missed.", "These further numbers aren't settled. With a calculated band mass of 3.9 free-electron masses, a hydrogen-like model would bind the hole at a charge of 0 by roughly 0.068 eV.", "The remaining notes are on the crystal's structure and ground state.", "Learned potentials relaxed some other structures of this formula and put them higher, and DFT didn't calculate them, so one may still be lower."]}, "run_times": {"this_property": ["Our DFT code, r²SCAN single point (28 atoms, 20 k-points): 31 s on 4 vCPUs (AMD EPYC).", "Our DFT code, HSE06 single point with band energies (28 atoms, 12 k-points, bands at 2 k-points): 4.3 min on 16 vCPUs (AMD EPYC).", "Our DFT code, r²SCAN single point with band energies (28 atoms, 48 k-points, bands at 4 k-points): 13 s on 16 vCPUs (AMD EPYC).", "Our DFT code, r²SCAN DFPT Γ-point phonons, permittivity and Born charges with their ground state (28 atoms, 20 k-points, further k-points of its own for the field's response): 88 s on 16 vCPUs (AMD EPYC).", "pydefect, finite-size charge corrections, 2 runs: 3 s each on 4 vCPUs (AMD EPYC).", "Its runs, timed or not, include those on the perfect crystal, and any on an element, but not those behind its hull of competing phases."]}}